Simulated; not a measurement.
{"formula": "Al2VCl8", "space_group": "C2/c", "property": "electronic permittivity and Born charges", "method": {"name": "HSE06 perturbation theory, with the ions held, on the structure from r²SCAN+U+rVV10 (U = 1 eV on V), in its magnetic order", "program": "dft", "known_error": "In our tests of HSE06 on 15 magnetic insulators, beside four in which it gave no value or didn't finish, the electronic permittivity was typically 6% from the measured one, and no crystal's mean error was much over 10%, except in two compounds of Eu, whose values were 20 and 51% too high, but no tested crystal was made of layers or chains."}, "notes": ["The indices and the reflectance, at normal incidence, hold well below the gap and above the vibrations, and the polarisability is by Clausius and Mossotti's relation. A single permittivity is a mean over directions, and the single index and the reflectance follow from the mean electronic permittivity. The principal indices are listed lowest first, and the birefringence is their spread.", "Tensors have x along a and y in the plane of a and b, and a Born tensor is that of the atom at its site's listed position, with a row for each direction of the field. An element's sites are numbered in the structure's order.", "The structure's stability wasn't tested in HSE06.", "The remaining notes are on the crystal's structure and ground state.", "In our tests on five chlorides and bromides, the gap in r²SCAN with a U was up to 1.5 eV too narrow.", "r²SCAN+U+rVV10 can choose the wrong magnetic order, or give one to a crystal that really has none."], "caution": "The crystal's structure or ground state is in some doubt; see the notes after the results.", "values": {"electronic_permittivity": 2.72, "refractive_index": 1.65, "principal_refractive_indices": [1.616, 1.648, 1.686], "birefringence": 0.07, "reflectance_below_the_gap": 0.06, "electronic_polarisability_Å3_per_formula_unit": 24.0, "electronic_permittivity_tensor": [[2.71, 0, -0.11], [0, 2.71, 0], [-0.11, 0, 2.75]], "born_charges_e": [{"site": "Al", "mean": 2.43, "tensor": [[2.31, 0.04, -0.41], [0.24, 2.46, 0.11], [-0.25, 0.41, 2.52]]}, {"site": "V", "mean": 1.71, "tensor": [[1.69, 0, -0.23], [0, 1.69, 0], [-0.39, 0, 1.75]]}, {"site": "Cl1", "mean": -0.78, "tensor": [[-0.65, -0.2, -0.05], [-0.19, -0.66, 0.19], [-0.05, 0.27, -1.04]]}, {"site": "Cl2", "mean": -0.88, "tensor": [[-1.12, -0.34, 0.57], [-0.38, -0.66, 0.16], [0.55, 0.11, -0.87]]}, {"site": "Cl3", "mean": -0.77, "tensor": [[-0.58, 0.32, 0.02], [0.27, -0.82, -0.16], [-0.01, -0.18, -0.91]]}, {"site": "Cl4", "mean": -0.85, "tensor": [[-0.8, -0.33, -0.01], [-0.37, -1.16, -0.07], [-0.05, -0.14, -0.58]]}]}, "structure": {"cell": {"a": 16.888, "b": 7.51, "c": 11.634, "beta": 131.62}, "sites": [["Al", "8f", 0.0897, 0.2549, 0.0351], ["V", "4e", 0, 1.0091, 0.25], ["Cl", "8f", 0.0703, 0.2282, 0.6873], ["Cl", "8f", 0.0884, 0.251, 0.2203], ["Cl", "8f", 0.1598, 0.015, 0.03], ["Cl", "8f", 0.164, 0.4888, 0.0511]], "relaxed_in": "r²SCAN+U+rVV10 (U = 1 eV on V)", "starting_structure": "a calculated one from the Materials Project"}, "ground_state": {"method": "r²SCAN+U+rVV10", "program": "dft", "energy_above_hull_meV_per_atom": 24, "magnetic_order": "antiferromagnetic", "kind_of_order_is_decided_in_this_method": false}, "notes_on_the_results": {"notes": ["The remaining notes are on the crystal's structure and ground state.", "The magnetic order is undecided, since the lowest states are too close to rank with confidence.", "The gap depends on the order: in r²SCAN+U+rVV10 and on the same k-points, another state, with a net moment of 3.0 μB per formula unit, has a gap that is 0.07 eV narrower."]}, "run_times": {"this_property": ["HSE06 single point (22 atoms, 9 k-points, spin-polarised): 50 s on 16 vCPUs (AMD EPYC).", "HSE06 DFPT permittivity and Born charges with their ground state (22 atoms, 9 k-points, further k-points of its own for the field's response, spin-polarised): 4.1 min on 32 vCPUs (AMD EPYC).", "Together these used 2.4 vCPU-hours."]}}